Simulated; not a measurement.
{"formula": "NiCr3S6", "space_group": "R-3", "property": "magnetic ground state among collinear orders", "method": {"name": "r²SCAN", "program": "dft", "known_error": "On metals of V to Ni other than oxides and halides in our tests, it told rightly whether a magnet has a net moment or is an antiferromagnet in 82 of 96, made strong magnets' net moments 14% too large on average, and gave moments to 13 of 22 that have no magnetic order. Its competing phases and elements may have used any of our builds. Put on one zero, their energies agreed within 0.13 meV per atom in nine of ten, but about one magnetic run in fifty ended in another state."}, "notes": ["The moments are spins alone, and a site's is that within a sphere whose radius is about 0.4 of its atom's shortest bond.", "A label such as Cr1 counts that element's sites, in the structure's order.", "The polarisation is averaged over about 0.1 eV.", "Moments that are too large can reverse the polarisation's sign, as they do in iron.", "In our tests r²SCAN made most magnetic metals' net moments too large, a few by over half. A weak moment can be several times too large, and even a large one may not be real.", "Without a U, r²SCAN can turn an insulating sulfide or selenide with moments into a metal, as r²SCAN did GaV₄S₈ in our tests, though most such metals had no gap in HSE06 either."], "caution": "Some of these results are doubtful; see the notes after them.", "values": {"magnetic_order": "ferrimagnetic", "kind_of_order_is_decided_in_this_method": true, "net_moment_μB_per_formula_unit": 6.4, "magnetisation_T": 0.44, "site_moments_μB": {"Ni": -1.23, "Cr1": 2.54, "Cr2": 2.61, "S": -0.15}, "spin_polarisation_at_fermi_level_percent": 38, "list_of_orders": [{"order": "the ground state's order (spins opposed in all of the Cr2–Ni pairs at 2.88 Å, none of the Cr1–Cr2 pairs at 3.47 Å, all of the Cr2–Ni pairs at 4.33 Å and all of the Cr1–Ni pairs at 4.41 Å)", "energy_meV_per_magnetic_atom": -7.5}, {"order": "parallel spins", "energy_meV_per_magnetic_atom": 0}, {"order": "spins opposed in none of the Cr2–Ni pairs at 2.88 Å, all of the Cr1–Cr2 pairs at 3.47 Å, none of the Cr2–Ni pairs at 4.33 Å and all of the Cr1–Ni pairs at 4.41 Å", "energy_meV_per_magnetic_atom": 0.3}]}, "structure": {"cell": {"a": 5.954, "c": 16.455}, "sites": [["Ni", "3a", 0, 0, 0], ["Cr", "3b", 0, 0, 0.5], ["Cr", "6c", 0, 0, 0.1757], ["S", "18f", 0.006, 0.3461, 0.7534]], "relaxed_in": "r²SCAN", "starting_structure": "a calculated one from the Alexandria database"}, "ground_state": {"method": "r²SCAN", "program": "dft", "energy_above_hull_meV_per_atom": 50}, "notes_on_the_results": {"notes": ["By their coarse meshes of k-points, the list's energies can be several meV off.", "Spins are opposed in all of the Cr2–Ni pairs at 2.89 Å and in none of the Cr1–Cr2 pairs at 3.44 Å.", "This is the lowest state found from 15 collinear starts. The list's distances and energies, per Ni or Cr atom, are from rougher runs with fewer k-points, on the structure relaxed from parallel spins. With the two compared states relaxed and with the full k-points, this state lies 12.7 meV per Ni or Cr atom below parallel spins. The list leaves out further states, from +11.6 up.", "The Ni ions lie on a symmetry axis and, by a rough count from the net moment, may have their d level partly filled, and no run started from a Jahn–Teller distortion that alternates from ion to ion. So r²SCAN could have missed a gap that needs such a distortion, or an order of the orbitals or charges.", "It isn't a half-metal: the minority spin has a gap of 1.44 eV, but the Fermi level lies 0.20 eV below it."]}}